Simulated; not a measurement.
{"formula": "Ta2W3Mo2", "space_group": "R-3m", "property": "Bader charges", "method": {"name": "r²SCAN, with Bader's analysis of the density", "program": "our DFT code", "known_error": "In our tests on over 100 crystals, our DFT code's and VASP's mean charges of an element differed by 0.01 e in the median, and by about 0.3 e at most, in perchlorates, where our DFT code's match a calculation with all the electrons."}, "notes": ["Sites are numbered by element in the order of the structure's list, and are given only where an element's atoms differ by 0.05 e or more.", "A Bader charge is not an oxidation state: in a salt it's usually smaller, and in an alloy it also counts how the atoms share the space.", "Our own script averages the atoms' charges, and gives any maximum of the density on a bond between two like atoms of a non-metal or metalloid to those atoms.", "Electrons between the atoms, as in an electride, count as an atom's unless the density has a maximum there.", "The values leave out spin–orbit coupling."], "structure": {"cell": {"a": 4.51, "c": 19.435}, "sites": [["Ta", "6c", 0, 0, 0.4266], ["W", "3a", 0, 0, 0], ["W", "6c", 0, 0, 0.1448], ["Mo", "6c", 0, 0, 0.2854]], "relaxed_in": "r²SCAN", "starting_structure": "a calculated one from the Alexandria database"}, "values": {"mean_charges_e": {"Ta": 0.7, "W": -0.33, "Mo": -0.2}, "charges_of_unlike_sites_e": {"W1": -0.2, "W2": -0.4}, "mean_basin_volumes_Å3": {"Ta": 14.6, "W": 17.6, "Mo": 16.1}}, "ground_state": {"method": "r²SCAN", "program": "our DFT code", "energy_above_hull_meV_per_atom": 12, "magnetic_order": "none"}, "run_times": {"this_property": ["Our DFT code, r²SCAN single point with Bader charges (7 atoms, 864 k-points): 29 s on 4 vCPUs (AMD EPYC)."]}}